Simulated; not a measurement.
{"formula": "SrHf4(AsO4)6", "space_group": "R-3", "property": "band gap", "method": {"name": "HSE06, without phonons or spin–orbit coupling, but for the values that name the coupling", "program": "dft"}, "notes": ["The change that spin–orbit coupling makes to the gap is from HSE06 made self-consistent with it.", "Coordinates of k are in the reciprocal axes of the conventional cell."], "values": {"band_gap_eV": 6.48, "gap_type": "direct", "valence_top_at": "Γ", "conduction_bottom_at": "Γ", "least_direct_gap_eV": 6.48, "band_gap_with_spin_orbit_eV": 6.48, "least_direct_gap_with_spin_orbit_eV": 6.48}, "structure": {"cell": {"a": 8.931, "c": 23.975}, "sites": [["Sr", "3a", 0, 0, 0], ["Hf", "6c", 0, 0, 0.1466], ["Hf", "6c", 0, 0, 0.3553], ["As", "18f", 0.0058, 0.2863, 0.748], ["O", "18f", 0.0044, 0.8119, 0.1914], ["O", "18f", 0.0148, 0.182, 0.0866], ["O", "18f", 0.0746, 0.2184, 0.4012], ["O", "18f", 0.0819, 0.2162, 0.6963]], "relaxed_in": "r²SCAN", "starting_structure": "a guess, made by putting other elements into another crystal's structure, and relaxing or resizing it with learned potentials"}, "ground_state": {"method": "r²SCAN", "program": "dft", "energy_above_hull_meV_per_atom": 0, "band_gap_eV": 5.27, "band_gap_with_spin_orbit_eV": 5.27, "magnetic_order": "none"}, "notes_on_the_results": {"notes": ["The valence bands are as high at the zone-boundary point k = (0, 0.5, 1), to within 0.01 eV."], "on_the_method": {"known_error": "In our tests on 19 crystals other than halides to which it gave over 6 eV, HSE06 missed the measured gap, mostly an edge of absorption, by 0.65 eV on average, and was usually too narrow."}}, "run_times": {"this_property": ["HSE06 single point with band energies (35 atoms, 16 k-points, bands at 4 k-points): 55 s on 16 vCPUs (AMD EPYC).", "HSE06 single point (35 atoms, 2×2×2 k-mesh): 18 s on 16 vCPUs (AMD EPYC).", "HSE06+SOC single point (35 atoms, 2×2×2 k-mesh): 66 s on 32 vCPUs (AMD EPYC).", "Together these used 55 vCPU-minutes."]}}